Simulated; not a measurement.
{"formula": "KMn(SeO4)2", "space_group": "P-1", "property": "dielectric response", "method": {"name": "r²SCAN finite displacements for the vibrations and the Born charges, by forces and Berry phases, and HSE06 perturbation theory for the electronic permittivity, at 0 K, in its magnetic order", "program": "dft", "known_error": "In our tests of this method on magnetic insulators in which HSE06 gave a value, most of them with a U, the electronic permittivity was typically 5% from the measured one (12 crystals, whose mean errors reached 10%), and the static one typically 7% (15, many measured at room temperature, whose mean errors reached 21%)."}, "notes": ["Perturbation theory here doesn't take r²SCAN with spin, so the electronic permittivity is HSE06's, on the same structure.", "The indices and the reflectance, at normal incidence, hold well below the gap and above the vibrations, and the polarisability is by Clausius and Mossotti's relation. A single permittivity is a mean over directions, and the single index and the reflectance follow from the mean electronic permittivity. The principal indices are listed lowest first, and the birefringence is their spread.", "Tensors have x along a and y in the plane of a and b, and a Born tensor is that of the atom at its site's listed position, with a row for each direction of the field. An element's sites are numbered in the structure's order.", "The listed frequencies are harmonic, at Γ and transverse, with each degenerate set given once. Stability away from Γ wasn't calculated.", "The remaining notes are on the crystal's structure and ground state.", "r²SCAN can choose the wrong magnetic order, or give one to a crystal that really has none."], "caution": "Some of these results are doubtful; see the notes after them.", "structure": {"cell": {"a": 4.838, "b": 5.012, "c": 7.95, "alpha": 83.02, "beta": 85.35, "gamma": 68.09}, "sites": [["K", "1a", 0, 0, 0], ["Mn", "1b", 0, 0, 0.5], ["Se", "2i", 0.3846, 0.3709, 0.2958], ["O", "2i", 0.2372, 0.2331, 0.4646], ["O", "2i", 0.2435, 0.7758, 0.6859], ["O", "2i", 0.2788, 0.7183, 0.311], ["O", "2i", 0.3149, 0.3054, 0.1135]], "relaxed_in": "r²SCAN", "starting_structure": "a calculated one from the Materials Project"}, "values": {"static_permittivity": 7.42, "electronic_permittivity": 2.93, "ionic_permittivity": 4.49, "refractive_index": 1.71, "principal_refractive_indices": [1.629, 1.729, 1.773], "birefringence": 0.144, "reflectance_below_the_gap": 0.069, "electronic_polarisability_Å3_per_formula_unit": 16.6, "static_permittivity_tensor": [[8.06, -1.38, -0.14], [-1.38, 9.22, -0.2], [-0.14, -0.2, 4.97]], "electronic_permittivity_tensor": [[3.12, -0.03, 0.06], [-0.03, 2.96, -0.12], [0.06, -0.12, 2.71]], "born_charges_e": [{"site": "K", "mean": 1.29, "tensor": [[1.13, 0, 0], [-0.04, 1.16, -0.12], [0.14, 0.13, 1.58]]}, {"site": "Mn", "mean": 3.53, "tensor": [[4.3, 0.1, 1.2], [0.04, 3.9, -0.04], [-0.43, -0.64, 2.38]]}, {"site": "Se", "mean": 3.82, "tensor": [[4.37, -0.28, -0.82], [-0.18, 3.88, -0.54], [0.51, -0.08, 3.2]]}, {"site": "O1", "mean": -1.67, "tensor": [[-2.35, -0.88, 1.09], [-0.84, -1.43, 0.51], [0.61, 0.4, -1.22]]}, {"site": "O2", "mean": -1.77, "tensor": [[-2.58, 1.05, -0.84], [1.02, -1.47, 0.52], [-0.6, 0.38, -1.26]]}, {"site": "O3", "mean": -1.48, "tensor": [[-1.01, 0.11, 0.08], [0.11, -2.39, -0.32], [-0.02, -0.23, -1.04]]}, {"site": "O4", "mean": -1.31, "tensor": [[-1.14, -0.05, -0.12], [-0.12, -1.12, -0.09], [-0.35, -0.23, -1.66]]}], "infrared_active_frequencies_cm-1": [74, 87, 121, 145, 173, 194, 201, 278, 325, 327, 364, 385, 461, 525, 749, 816, 860, 932], "permittivity_that_each_adds": [0.82, 0.24, 0.05, 0.41, 0.17, 0.05, 0.85, 0.58, 0.0, 0.12, 0.13, 0.17, 0.11, 0.09, 0.36, 0.23, 0.05, 0.07], "other_optical_frequencies_cm-1": [72, 107, 127, 141, 218, 274, 343, 366, 380, 413, 499, 726, 831, 863, 964], "highest_polar_longitudinal_frequency_cm-1": 975}, "ground_state": {"method": "r²SCAN", "program": "dft", "energy_above_hull_meV_per_atom": 33, "magnetic_order": "antiferromagnetic"}, "notes_on_the_results": {"notes": ["Of the 4.49 that the ions add to the mean permittivity, 0.85 comes from the vibration at 201 cm⁻¹ (kinetic energy 62% Mn and 32% O), 0.82 from that at 74 cm⁻¹ (67% K and 28% O) and 0.58 from that at 278 cm⁻¹ (53% Mn and 41% O). The polar vibrations' mean frequency, weighted by what each adds and taken over inverse squares, is 135 cm⁻¹.", "The lowest optical vibration's kinetic energy is 98% O, and the highest one's 78% O and 22% Se.", "Where the gap without exact exchange is narrow or closed, as it is here, HSE06's electronic permittivity can be far off.", "The structure's symmetry forbids piezoelectricity.", "For comparison, the crystal was relaxed again and calculated wholly in PBEsol, with a U of 3.9 eV on Mn. Its volume there is 1.5% larger. Its gap on the k-mesh is then 1.47 eV. That gives a mean electronic permittivity of 3.42 and a static one of 8.48, with the lowest vibration at 60 cm⁻¹. That relaxation, and any run in PBEsol with phonons or Berry phases, count in this record's times, but not in its values.", "The remaining notes are on the crystal's structure and ground state.", "Without a U, the gap in r²SCAN of a compound with moments on an open d shell can be several times too narrow."]}, "run_times": {"this_property": ["r²SCAN finite-difference Γ-point phonons with their ground state (24 atoms, 64 k-points, spin-polarised): 21 min on 16 vCPUs (Intel Xeon).", "r²SCAN single point with Berry-phase polarisation, 37 runs (24 atoms, 175 k-points, spin-polarised): 72 s to 3.3 min each on 16 vCPUs (Intel Xeon), summing to 70 min.", "HSE06 single point (24 atoms, 24 k-points, spin-polarised): 1.9 min on 16 vCPUs (Intel Xeon).", "HSE06 DFPT permittivity and Born charges with their ground state (24 atoms, 24 k-points, further k-points of its own for the field's response, spin-polarised): 17 min on 32 vCPUs (Intel Xeon).", "PBEsol+U single point, 3 runs (24 atoms, spin-polarised): from 10 s (36 k-points) to 24 s (112 k-points) on 16 vCPUs (AMD EPYC), summing to 44 s.", "PBEsol+U single point, 2 runs (24 atoms, 18 k-points, spin-polarised, light settings): 15 to 21 s each on 4 vCPUs (AMD EPYC).", "PBEsol+U search for the lowest filling of the orbitals, 2 runs (24 atoms, 8 k-points, spin-polarised, light settings): 11 to 12 s each on 4 vCPUs (AMD EPYC).", "PBEsol+U relaxation (24 atoms, 36 k-points, spin-polarised, 9 steps): 24 s on 16 vCPUs (AMD EPYC).", "PBEsol+U single point with band energies, 2 runs (24 atoms, 112 k-points, spin-polarised): 25 s (bands at 46 k-points) and 36 s (bands at 125 k-points) on 16 vCPUs (AMD EPYC).", "PBEsol+U DFPT Γ-point phonons, permittivity and Born charges with their ground state (24 atoms, 64 k-points, further k-points of its own for the field's response, spin-polarised): 5.6 min on 16 vCPUs (Intel Xeon).", "Together these used 36 vCPU-hours."]}}